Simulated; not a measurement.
{"material": "Pm-3m ZrRu(100) on Fm-3m TiN(100)", "family": "joints between two conductors", "design": {"substrate": "TiN", "film": "ZrRu", "fit": 1}, "method": "One abrupt interface between two stoichiometric slabs in vacuum, at 0 K, with the film strained to the substrate. Each crystal was relaxed beforehand in r²SCAN+rVV10 in VASP. The learned potential PET-MAD ranked its faces and endings, and with D3 chose the arrangement, and but for a ferromagnet set the film's thinning and inner displacements and each slab's far face, which DFT holds as they are. r²SCAN+rVV10 in our DFT code (PAW, 480 eV, dipole correction) relaxed up to 6 Å on each side of the interface, and the same atoms of each slab alone, for up to three pairs of endings. The values are those of the pair with the highest work of separation less what its two cuts cost in the potential.", "check_against_measurements": {"summary": "The works were compared with published values for 30 pairs. The 6 pairs of solid elements, whose values rest on estimated surface energies, were 0.27 J/m² off (root mean square), but the 24 of a metal on a carbide, nitride or boride, mostly measured as liquid drops and then raised by 28% (the median by which the solid metals' calculated surface energies exceed their liquids' measured surface tensions), were 1.3 J/m² too high on average, and their differences hardly beat predicting none (1.15 against 1.26 J/m²). The work functions of 41 faces, nearly all of elements, were 0.31 eV off, and 0.11 eV too low on average. Works between other compounds, and the distance, are unchecked. About a fifth of the library was added after this comparison: most of its magnets, ordered alloys and semimetals, every crystal of over 24 atoms, and those with Pr, Nd or a noble gas.", "properties": {"work of separation": {"bar": "missed, with an error in a change of 1.18 J/m², against a bar of 0.45 and 1.44 for predicting no change", "least_change_taken_as_resolved": "1.45 J/m²"}, "contact potential": {"bar": "missed, with an error in a change of 0.41 eV, against a bar of 0.30 and 0.82 for predicting no change", "least_change_taken_as_resolved": "0.45 eV"}}}, "known_limit": "Where a line on other endings gives only their values, their warnings weren't printed. Such an ending may have a field, charge in its bands, next to no gap or rearranged atoms, as about half of those in a test of junctions did.", "warnings": ["Nothing tests whether the two crystals would react, or whether this interface could be grown. Other faces, endings or oxygen contents can give very different values."], "substrate": {"formula": "TiN", "space_group": "Fm-3m", "lattice_lengths_A": [4.233, 4.233, 4.233], "face": "(100)", "cells_in_the_ending": 1, "outer_planes_before_relaxing": "TiN, TiN at 2.1 Å", "bare_work_function_eV": 2.86}, "film": {"formula": "ZrRu", "space_group": "Pm-3m", "lattice_lengths_A": [3.254, 3.254, 3.254], "face": "(100)", "cells_in_the_ending": 1, "outer_planes_before_relaxing": "Ru, Zr at 1.6 Å", "bare_work_function_eV": 4.18}, "fit": "4 cells of ZrRu(100) on 5 of TiN(100), with [001] along [01-3], in 44.8 Å² and 92 atoms; the film is strained by +2.8% and +2.8% in the plane and −0.9% along its normal", "values": {"work_of_separation_J_per_m2": 2.94, "shortest_distance_across_A": 2.14, "contact_potential_eV": 1.31}, "standard_errors": {}, "definitions": {"work_of_separation_J_per_m2": "The energy to part the interface into two relaxed slabs, with the film still strained.", "shortest_distance_across_A": "The shortest distance between an atom of the substrate and one of the film.", "contact_potential_eV": "The film's work function less the substrate's, on the bare faces that join."}, "search": ["the learned potential PET-MAD, with D3's dispersion, relaxed 32 placings of 2 pairs of endings, and has a work of separation of 3.03 J/m² for this one", "TiN ends, before relaxing and in one cell of its face, in TiN, TiN at 2.1 Å", "ZrRu ends, before relaxing and in one cell of its face, in Ru, Zr at 1.6 Å"], "other_endings": ["in the same DFT with ZrRu ending in Zr, Ru at 1.6 Å, which ranks 0.30 J/m² behind: contact potential +1.17 eV and work of separation 2.63 J/m²"], "bonding": "shortest distance across 2.14 Å (Ru–N, the film's atom first); contacts within 1.17 times their covalent radii and 0.7 Å of both atoms' shortest: Ru–N 8.9 per nm² at 2.14–2.15 Å, Ru–Ti 8.9 per nm² at 2.51 Å, Zr–Ti 2.2 per nm² at 3.46 Å", "structure": {"cell_A": [[2.993, 5.986, 0.0], [-5.986, 2.993, 0.0], [0.0, 0.0, 38.4]], "symbols": "Ti N Ti N Ti N Ti N Ti N Ti N Ti N Ti N Ti N Ti N Ti N Ti N Ti N Ti N Ti N Ti N Ti N Ti N Ti N Ti N Ti N Ti N Ti N Ti N Ti N Ti N Ti N Ti N Ti N Ti N Zr Ru Zr Ru Zr Ru Zr Ru Zr Ru Zr Ru Zr Ru Zr Ru Zr Ru Zr Ru Zr Ru Zr Ru Zr Ru Zr Ru Zr Ru Zr Ru", "substrate_atoms": 60, "positions_from_the_learned_potential_A": [[-1.5, 4.49, 7.58], [-2.99, 2.99, 7.4], [-3.0, 2.99, 9.58], [-1.5, 4.49, 9.56], [-1.5, 4.49, 11.66], [-2.99, 2.99, 11.69], [-2.99, 2.99, 13.8], [-1.5, 4.49, 13.76], [-1.5, 4.49, 15.84], [-2.99, 2.98, 15.92], [-2.9, 2.97, 18.0], [-1.49, 4.49, 17.9], [-1.5, 7.48, 7.58], [-2.99, 5.99, 7.4], [-3.0, 5.98, 9.58], [-1.5, 7.48, 9.56], [-1.5, 7.48, 11.66], [-2.99, 5.98, 11.69], [-2.99, 5.98, 13.8], [-1.5, 7.48, 13.79], [-1.51, 7.48, 15.9], [-3.0, 5.98, 15.92], [-3.01, 5.9, 18.0], [-1.51, 7.47, 17.98], [-4.49, 4.49, 7.58], [-5.98, 2.99, 7.4], [2.99, 5.98, 9.58], [-4.49, 4.49, 9.56], [-4.49, 4.49, 11.66], [-2.99, 8.98, 11.69], [-0.0, 0.0, 13.81], [-4.49, 4.49, 13.79], [-4.49, 4.47, 15.9], [-5.98, 2.99, 15.95], [0.0, 0.01, 18.12], [-4.47, 4.47, 17.98], [1.5, 4.49, 7.58], [0.0, 2.99, 7.4], [-0.0, 2.99, 9.58], [1.5, 4.49, 9.56], [1.49, 4.49, 11.66], [-0.0, 2.99, 11.69], [-0.0, 3.0, 13.8], [1.5, 4.49, 13.79], [1.5, 4.51, 15.9], [0.01, 2.99, 15.92], [0.02, 3.09, 18.01], [1.48, 4.51, 17.98], [-1.5, 1.49, 7.58], [0.0, 5.99, 7.4], [-0.0, 5.98, 9.58], [-1.5, 1.49, 9.56], [-1.5, 1.5, 11.66], [-0.0, 5.98, 11.69], [-0.0, 5.99, 13.8], [-1.49, 1.5, 13.79], [-1.48, 1.5, 15.9], [0.0, 6.0, 15.92], [-0.09, 6.01, 18.0], [-1.47, 1.52, 17.98], [-1.49, 4.52, 31.0], [0.75, 5.25, 29.57], [-1.5, 4.51, 27.86], [0.75, 5.25, 26.28], [-1.5, 4.5, 24.51], [0.74, 5.23, 23.06], [-1.49, 4.49, 20.98], [1.09, 5.06, 19.99], [-2.99, 1.52, 31.0], [-0.75, 2.26, 29.57], [-2.99, 1.52, 27.86], [-0.75, 2.26, 26.28], [-2.99, 1.51, 24.63], [-0.77, 2.26, 23.06], [-2.99, 1.5, 21.42], [-0.94, 1.91, 19.99], [1.5, 3.02, 31.0], [-2.25, 6.75, 29.57], [1.5, 3.01, 27.86], [-2.25, 6.75, 26.28], [1.5, 3.01, 24.63], [-2.22, 6.74, 23.06], [1.5, 3.0, 21.42], [-2.06, 7.07, 19.99], [0.0, 0.03, 31.0], [-3.74, 3.75, 29.57], [0.0, 0.02, 27.86], [-3.74, 3.76, 26.28], [0.0, 0.02, 24.7], [-3.73, 3.77, 23.06], [0.0, 0.01, 21.6], [-4.07, 3.93, 19.99]], "relaxed_positions_A": [[-1.5, 4.49, 7.58], [-2.99, 2.99, 7.4], [-3.0, 2.99, 9.58], [-1.5, 4.49, 9.56], [-1.5, 4.49, 11.66], [-2.99, 2.99, 11.69], [-2.99, 2.99, 13.8], [-1.5, 4.49, 13.75], [-1.5, 4.49, 15.85], [-2.99, 2.99, 15.93], [-2.9, 2.97, 18.0], [-1.5, 4.49, 17.89], [-1.5, 7.48, 7.58], [-2.99, 5.99, 7.4], [-3.0, 5.98, 9.58], [-1.5, 7.48, 9.56], [-1.5, 7.48, 11.66], [-2.99, 5.98, 11.69], [-3.0, 5.98, 13.8], [-1.5, 7.48, 13.79], [-1.52, 7.49, 15.9], [-3.0, 5.98, 15.93], [-3.02, 5.89, 18.0], [-1.53, 7.46, 18.01], [-4.49, 4.49, 7.58], [-5.98, 2.99, 7.4], [2.99, 5.98, 9.58], [-4.49, 4.49, 9.56], [-4.49, 4.49, 11.66], [-2.99, 8.98, 11.69], [-0.0, 0.0, 13.8], [-4.49, 4.49, 13.79], [-4.5, 4.47, 15.9], [-5.99, 2.99, 15.97], [-0.0, 0.0, 18.12], [-4.46, 4.46, 18.01], [1.5, 4.49, 7.58], [0.0, 2.99, 7.4], [-0.0, 2.99, 9.58], [1.5, 4.49, 9.56], [1.49, 4.49, 11.66], [-0.0, 2.99, 11.69], [-0.0, 3.0, 13.8], [1.5, 4.49, 13.79], [1.51, 4.51, 15.9], [0.01, 3.0, 15.93], [0.02, 3.09, 18.0], [1.47, 4.52, 18.01], [-1.5, 1.49, 7.58], [0.0, 5.99, 7.4], [-0.0, 5.98, 9.58], [-1.5, 1.49, 9.56], [-1.5, 1.5, 11.66], [-0.0, 5.98, 11.69], [-0.01, 5.99, 13.8], [-1.5, 1.5, 13.79], [-1.47, 1.49, 15.9], [-0.0, 5.99, 15.93], [-0.1, 6.01, 18.0], [-1.47, 1.52, 18.01], [-1.49, 4.5, 30.96], [0.75, 5.24, 29.53], [-1.49, 4.5, 27.82], [0.75, 5.24, 26.24], [-1.5, 4.49, 24.53], [0.73, 5.23, 23.07], [-1.5, 4.49, 21.09], [1.05, 5.09, 20.04], [-2.99, 1.51, 30.96], [-0.75, 2.25, 29.53], [-2.99, 1.51, 27.82], [-0.75, 2.25, 26.24], [-2.99, 1.5, 24.61], [-0.76, 2.26, 23.07], [-2.99, 1.5, 21.41], [-0.9, 1.95, 20.04], [1.5, 3.01, 30.96], [-2.24, 6.74, 29.53], [1.5, 3.0, 27.82], [-2.24, 6.74, 26.24], [1.5, 3.0, 24.61], [-2.24, 6.72, 23.07], [1.5, 3.0, 21.41], [-2.09, 7.03, 20.04], [0.01, 0.02, 30.96], [-3.74, 3.74, 29.53], [0.0, 0.01, 27.82], [-3.74, 3.75, 26.24], [0.0, 0.0, 24.68], [-3.73, 3.75, 23.07], [-0.0, 0.0, 21.58], [-4.04, 3.9, 20.04]], "largest_force_eV_per_A": 0.058}, "run_times": ["structure search with the learned potential PET-MAD and D3 (92 atoms): 139 s on 16 vCPUs (AMD EPYC).", "r²SCAN+rVV10 relaxation of a slab in our DFT code, 3 runs (60 to 92 atoms): 51 to 360 s each on 16 vCPUs (AMD EPYC).", "r²SCAN+rVV10 single point of a slab in our DFT code, 5 runs (32 to 92 atoms): 40 to 404 s each on 16 vCPUs (AMD EPYC, Intel Xeon).", "r²SCAN+rVV10 relaxation of a slab in our DFT code (32 atoms): 137 s on 16 vCPUs (AMD EPYC).", "r²SCAN+rVV10 relaxation of a slab in our DFT code (32 atoms): 159 s on 16 vCPUs (AMD EPYC)."]}